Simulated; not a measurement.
{"fragment": "Rh(C2H4)Cl2", "formula": "RhC2H4Cl2", "face": "Rh(111)", "about": "Part of a network of reactions for the thermal atomic layer deposition of Rh on itself. The slab was cut from the crystal at rev-vdW-DF2's lattice (a = 3.811 Å), and is 6.6 Å thick, with its lowest 50% of atoms held. In rev-vdW-DF2's tests of this slab with Cl, CO and an adatom, a finer k-mesh than the energies' moved an energy of adsorption by up to 0.01 eV (0.6%), a wider cell (where the site was the same) by 0.04 eV (2.1%), and more held layers by 0.06 eV (3.0%), where the percentages are of those energies' mean size. The clean slab has no moment in rev-vdW-DF2, but r²SCAN+rVV10 has a magnetic state that is 3 meV an atom lower, which isn't used.", "method": "Plane-wave PAW DFT. rev-vdW-DF2 made the structures and vibrations, from starts that learned potentials proposed, and r²SCAN+rVV10, optB88-vdW and RPBE are single points on those structures. optB88-vdW is close kin to rev-vdW-DF2, so their agreement shows little, and RPBE has no dispersion, so it binds large fragments too weakly. A star marks what is adsorbed. Each fragment is alone in its cell on a clean face, where a film that grows is crowded and rough. Energies are electronic, with no zero-point energy unless they say so. The slab is Rh64, with its lowest 32 atoms held, in a cell of 1.01 nm² by 25 Å, with a dipole correction. Its k-mesh is 2×2 shifted for structures and 3×3 shifted for energies, which are extrapolated from a Gaussian smearing of 0.2 eV. Each energy had a search for lower electronic states. rev-vdW-DF2's also tested for a magnet, and the other methods have spin only where it found one. Free molecules and solids were relaxed in rev-vdW-DF2 too, in cells and meshes of their own, and each method has one cutoff for them and the slab. Atoms count as bonded within 1.22 times the sum of their covalent radii plus 0.1 Å, and hollows of different stacking aren't told apart. Wavenumbers are with the slab held still, so by the reduced mass the stretch of a bond to one of its atoms is too low, by up to about half where that atom is much the lighter.", "search": "The learned potential PET-MAD relaxed 112 starts, which were made by docking it at random sites. It then tried 96 changes to the lowest. Another learned potential relaxed 144 more starts. DFT relaxed 5 of the proposed structures.", "known_errors": ["Against 9 binding energies of H, O and small molecules on Ru, Rh and Ir, derived from measurements, the mean absolute error was 0.33 eV (29% of the mean size) in rev-vdW-DF2, 0.49 (43%) in r²SCAN+rVV10, 0.33 (29%) in optB88-vdW and 0.29 (25%) in RPBE. In rev-vdW-DF2, all of them were too strong. RPBE's error is mostly that of NH₃ and two alkanes, which it binds too weakly or not at all. In rev-vdW-DF2, 7 differences between them of over 0.2 eV (0.61 on average) were 25% off, and 100% had the right sign. So rev-vdW-DF2 missed our pass mark (0.2 eV and 25%, with differences under 50% off and 85% right in sign). Trends between faces are barely tested. No measured case had a halogen, a precursor or a large ligand, or was on Mo or a compound.", "In all 26 whole reactions that were checked against tabulated enthalpies (of metal halides, carbonyls and RuO₄), all four methods put the way from the gaseous precursor to the film too far uphill, by a mean 1.6 to 1.9 eV a molecule (47% to 57% of the mean size). Their spread doesn't show this error, and how it's shared among the steps is unknown.", "A random 75 early fragments were searched again, about three times as hard and from another seed. In rev-vdW-DF2 that found a state over 0.1 eV lower (3% of a mean formation energy) in 6 of them, by at most 0.8 eV. The larger ones among them had had about 50 to 65 starts on PET-MAD, where later ones have 112."], "first_starts_that_became_something_else_on_PET-MAD": {"Rh(C2H4)Cl* + Cl*": 22, "RhH(CH2CH)Cl2*": 3, "Rh(CH2CH)Cl2* + H*": 3, "RhH(CH2CH)Cl* + Cl*": 1}, "formation_energy_eV": {"reaction": "Rh(solid) + 2 CH4(g) + 2 HCl(g) → Rh(C2H4)Cl2* + 3 H2(g)", "rev-vdW-DF2": -0.13, "r²SCAN+rVV10": -0.38, "optB88-vdW": -0.28, "RPBE": 1.41, "range": "1.79 eV, 325% of their mean size (0.25 eV without RPBE)", "signs": "differ, but only by RPBE's"}, "in_rev-vdW-DF2": {"bonded": "Rh to 3 Rh; Cl to 1 Rh; Cl to 2 Rh", "bonds_to_the_slab_Å": {"Rh1–Rh(s)": [2.56, 2.69, 2.79], "Cl8–Rh(s)": [2.36], "Cl9–Rh(s)": [2.45, 2.53]}, "own_bonds_Å": {"Rh1–C2": 2.19, "C2–H3": 1.09, "C2–H4": 1.09, "Rh1–C5": 2.19, "C2–C5": 1.4, "C5–H6": 1.09, "C5–H7": 1.09, "Rh1–Cl8": 2.33, "Rh1–Cl9": 2.39}, "bader_charge_e": -0.38, "bader_charges_e": {"Rh1": 0.39, "C2": -0.08, "H3": 0.04, "H4": 0.04, "C5": -0.1, "H6": 0.04, "H7": 0.04, "Cl8": -0.38, "Cl9": -0.39}, "work_function_eV": {"clean": 5.43, "with_it": 4.92}, "d_band_centre_of_the_bonded_atoms_when_clean_eV": -1.77, "largest_move_of_a_slab_atom_Å": 0.09, "wavenumbers_cm-1": "47 58 62 74 80 116 129 150 191 222 229 264 325 414 617 804 907 918 935 1185 1226 1419 1497 3022 3032 3098 3122", "poses_and_their_eV_above_it_on_the_structures_mesh": [["Rh to 3 Rh; Cl to 1 Rh; Cl to 2 Rh", 0.0], ["Rh to 3 Rh; Cl to 2 Rh (×2)", 0.03], ["Rh to 3 Rh; Cl to 1 Rh (×2)", 0.08], ["Rh to 3 Rh; C to 1 Rh; Cl to 2 Rh; Cl to 1 Rh", 0.23]], "structure_Å": "Rh1 0.00 0.00 2.17; C2 -1.44 -1.12 3.39; H3 -2.44 -0.75 3.14; H4 -1.27 -2.18 3.21; C5 -0.60 -0.39 4.24; H6 0.23 -0.87 4.75; H7 -0.94 0.56 4.67; Cl8 1.81 -1.45 2.37; Cl9 -1.16 2.09 2.11; Rh(s) -0.32 -1.58 0.02; Rh(s) -1.65 0.73 0.04; Rh(s) 1.08 0.79 -0.02; Rh(s) 2.41 -1.57 0.09; Rh(s) -0.29 3.12 0.05"}, "run_times": ["a search for a fragment's poses with the learned potential PET-MAD (73 atoms): 592 s on 16 vCPUs (Intel Xeon).", "relaxations with a learned potential, and not DFT (73 atoms): 31 s on one shared H100.", "rev-vdW-DF2 relaxation of a slab, 6 runs (64 to 73 atoms): 27 to 452 s each on 16 vCPUs (AMD EPYC, Intel Xeon).", "rev-vdW-DF2 single point on a slab, with a search for lower electronic states, 4 runs (64 to 73 atoms): 18 to 579 s each on 16 vCPUs (AMD EPYC).", "r²SCAN+rVV10 single point on a slab, with a search for lower electronic states, 2 runs (64 to 73 atoms): 101 to 192 s each on 16 vCPUs (AMD EPYC, Intel Xeon).", "optB88-vdW single point on a slab, with a search for lower electronic states, 2 runs (64 to 73 atoms): 40 to 189 s each on 16 vCPUs (AMD EPYC, Intel Xeon).", "RPBE single point on a slab, with a search for lower electronic states, 2 runs (64 to 73 atoms): 29 to 49 s each on 16 vCPUs (AMD EPYC).", "rev-vdW-DF2 force constants of an adsorbate by finite differences in the DFT code, 2 runs (73 atoms): 641 to 684 s each on 16 vCPUs (AMD EPYC, Intel Xeon)."]}